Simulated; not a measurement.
{"material": "amorphous Si₄₄B₃₇P₁₉ oxide", "nominal_atomic_percent": {"B": 12.71, "O": 65.64, "P": 6.53, "Si": 15.12}, "how_its_cells_were_made": "The learned potential PET-MAD-S 1.6 cooled 6 melts of about 99 atoms (starting temperature 4300 to 4500 K) at 120 K/ps, with its pressure corrected to DFT's, to 45% of their starting temperature, and then to 300 K in a few ps. VASP, in r²SCAN+rVV10 without spin, then relaxed each glass's atoms and volume at 0 K. Springs kept the hot anions from pairing. So fast a quench leaves more disorder than a real glass has, and the composition may really crystallise or unmix.", "cell": "Number 4 of 6. One cell's values scatter about the glass's.", "atoms_in_the_cell": {"B": 12, "O": 63, "P": 6, "Si": 15}, "structure": {"method": "A learned potential's quench, last relaxed in r²SCAN+rVV10 by our DFT code.", "cubic_cell_side_angstrom": 11.29, "positions_angstrom": {"B": [[5.95, 7.22, 8.87], [8.16, 8.77, 5.0], [0.88, 10.0, 4.69], [5.23, 10.67, 5.59], [4.85, 6.36, 10.78], [0.9, 7.55, 10.47], [3.85, 1.09, 6.34], [4.39, 5.44, 8.64], [5.83, 2.1, 0.7], [9.01, 4.82, 6.54], [8.74, 5.59, 1.8], [2.63, 10.08, 0.62]], "O": [[1.72, 9.77, 1.61], [3.42, 2.35, 6.5], [7.02, 8.5, 4.3], [1.64, 4.13, 9.74], [0.13, 5.79, 8.52], [8.4, 3.35, 10.98], [6.12, 2.19, 10.65], [3.77, 4.54, 7.83], [0.92, 0.77, 8.09], [5.49, 0.92, 1.28], [10.75, 10.93, 1.2], [5.79, 3.52, 6.48], [10.51, 4.35, 10.36], [7.92, 2.06, 6.0], [2.22, 10.18, 10.57], [11.26, 8.52, 10.63], [10.6, 1.7, 9.82], [6.23, 10.25, 10.88], [2.29, 6.36, 5.15], [6.2, 9.79, 2.15], [10.54, 10.53, 8.99], [0.41, 10.61, 3.55], [0.66, 6.26, 10.87], [1.76, 9.59, 8.19], [3.24, 5.65, 2.96], [6.61, 3.15, 3.96], [8.16, 4.48, 2.32], [9.08, 6.66, 2.55], [9.94, 8.02, 8.48], [10.93, 8.6, 2.25], [4.18, 5.45, 10.0], [7.45, 10.55, 8.5], [8.17, 9.2, 6.29], [6.79, 8.09, 8.27], [8.19, 0.66, 10.58], [0.39, 7.48, 6.6], [8.37, 5.34, 9.33], [3.1, 0.03, 6.79], [5.83, 7.15, 10.24], [3.9, 4.56, 5.1], [3.92, 10.17, 0.95], [9.56, 3.73, 7.18], [9.85, 1.06, 7.48], [0.74, 10.64, 5.89], [8.98, 5.68, 0.45], [11.2, 6.76, 4.08], [5.85, 5.44, 2.84], [5.7, 9.93, 6.62], [5.01, 0.74, 5.73], [7.79, 2.37, 8.59], [4.11, 9.16, 9.12], [5.24, 6.35, 8.07], [8.72, 9.36, 10.46], [2.12, 7.81, 9.88], [7.97, 4.66, 5.66], [9.38, 8.6, 4.38], [5.93, 3.24, 1.45], [1.57, 4.12, 4.12], [9.49, 6.08, 6.7], [4.92, 10.11, 4.39], [4.5, 6.49, 0.81], [4.76, 7.8, 3.12], [1.48, 8.78, 4.61]], "P": [[0.22, 10.05, 2.07], [2.69, 9.22, 9.4], [0.53, 5.05, 9.84], [10.78, 0.76, 8.73], [2.65, 5.07, 4.3], [8.98, 4.72, 10.5]], "Si": [[5.73, 9.02, 3.49], [5.48, 10.62, 0.96], [7.04, 3.33, 5.49], [6.63, 4.05, 2.64], [1.63, 10.9, 7.2], [10.1, 9.11, 9.67], [7.66, 2.13, 10.16], [8.8, 2.3, 7.34], [7.0, 9.43, 7.41], [10.58, 6.84, 7.6], [4.6, 6.36, 2.4], [4.21, 3.76, 6.5], [0.99, 7.33, 5.13], [7.62, 10.51, 10.12], [10.1, 7.64, 3.29]]}}, "density": {"method": "The volume that VASP's r²SCAN+rVV10 gave after the learned potential's quench.", "known_error": "It was 4% from the measured density (root mean square) in 45 oxide glasses and dense films.", "g_per_cm3": 2.01}, "thermal_conductivity": {"method": "Calculated by the harmonic theory of Allen and Feldman, in r²SCAN+rVV10 without spin, by our plane-wave PAW DFT code. That relaxed the cell's atoms again at its volume, to 0.003 eV/Å, and found its force constants by perturbation theory, at 500 eV and Γ. They were interpolated to 4×4×4 wavevectors, with the long-ranged forces of the Born charges. A mode's diffusivity sums its couplings to the others by the heat flux, and we gave that sum's delta function a Gaussian's standard deviation of 1.7 meV, which is four spacings of the lower half of the modes. The modes have Bose–Einstein statistics, and the structure is frozen at every temperature. Anharmonicity, the long free paths of sound waves, any electrons' heat and a film's interfaces are left out.", "known_error": "It usually reads low, and it failed its check on films. For about 55 bulk oxide glasses at room temperature, it gave a median 0.8 of the measured value, and 0.65 to 1.1 for eight in ten. About a quarter of those were measured as diffusivities, which we multiplied by our own heat capacities. For 19 oxide and nitride films the median was 0.8 too, but that range was 0.5 to 1.6, and it predicted the changes between one laboratory's films no better than assuming none. In–Zn and In–Ga–Zn oxides read 0.45 to 0.75, and no oxide of Hf or Zr could be checked. Other temperatures are nearly unchecked, and the cold values can be much lower still, as Si₃N₄'s was at 100 K.", "at_300_k_w_per_m_k": 0.627, "along_x_y_and_z_at_300_k_w_per_m_k": [0.508, 0.606, 0.768], "by_temperature_w_per_m_k": {"100 K": 0.321, "150 K": 0.433, "200 K": 0.515, "250 K": 0.578, "300 K": 0.627, "400 K": 0.7, "500 K": 0.751, "600 K": 0.786}}, "dielectric_response": {"method": "Perturbation theory in r²SCAN+rVV10 by our DFT code, on a shifted 2×2×2 mesh, with the ions' part from the harmonic modes at Γ. One soft mode can dominate that part in a cell.", "known_error": "These weren't themselves checked against measurements. In 356 oxide cells both constants were a median 2% above those of a method in VASP, whose static constant erred by about 25% against measured oxides. That one was 1.6 to 1.8 times too high for five of nine films with much La or Zr, and only 0.4 to 0.6 of the four highest measured constants, those of Nb₂O₅, SrTa₂O₆, LaLuO₃ and a bismuth borate.", "electronic_dielectric_constant": 2.08, "static_dielectric_constant": 3.58, "mean_born_charges_e": {"B": 2.24, "O": -1.53, "P": 3.33, "Si": 3.29}}, "run_times": ["r²SCAN+rVV10 relaxation, perturbation theory with a field and Allen–Feldman sums in our DFT code (96 atoms): 382 s on 16 vCPUs (AMD EPYC)."]}